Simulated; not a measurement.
{"formula": "Sc5Ga", "space_group": "Cmmm", "property": "magnetic ordering temperature, exchange couplings and magnons", "method": {"name": "r²SCAN linear response, with a classical Monte Carlo", "program": "The DFT code and UppASD 6.0.2"}, "notes": ["The spins are turned slightly, with all the electrons free to relax, and the energy is mapped on E = −Σ J e·e over pairs of unit vectors, so a positive J favours parallel spins.", "The model leaves out anisotropy, which can hold a collinear order against a small gain.", "The Curie–Weiss temperature is much rougher than an ordering temperature, and can have the wrong sign where couplings compete.", "A coupling's neighbours are the number of such pairs that an atom of its first site has, on average.", "An element's sites are numbered as they come in the structure."], "caution": "Some of these results are doubtful; see the notes after them.", "values": {"neel_temperature_K": null, "mean_field_temperature_K": null, "curie_weiss_temperature_K": 103, "model_keeps_the_order": false, "magnon_bandwidth_meV": null, "mean_spins_with_what_they_induce_μB": {"Sc1": 0.36, "Sc2": 0.39, "Sc3": 0.65}, "chief_couplings": [{"pair": "Sc1–Sc3", "distance_Å": 3.09, "neighbours": 4, "spins": "half opposed", "J_meV": 10.8}, {"pair": "Sc2–Sc3", "distance_Å": 3.13, "neighbours": 2, "spins": "parallel", "J_meV": 9.4}, {"pair": "Sc2–Sc3", "distance_Å": 3.13, "neighbours": 2, "spins": "opposed", "J_meV": 5.2}, {"pair": "Sc2–Sc3", "distance_Å": 3.31, "neighbours": 2, "spins": "half opposed", "J_meV": 4.3}, {"pair": "Sc1–Sc2", "distance_Å": 3.17, "neighbours": 4, "spins": "parallel", "J_meV": 6.7}, {"pair": "Sc2–Sc2", "distance_Å": 3.23, "neighbours": 2, "spins": "parallel", "J_meV": 2.9}, {"pair": "Sc3–Sc3", "distance_Å": 3.39, "neighbours": 2, "spins": "parallel", "J_meV": 10.9}, {"pair": "Sc3–Sc3", "distance_Å": 4.33, "neighbours": 1, "spins": "parallel", "J_meV": 7.6}, {"pair": "Sc3–Sc3", "distance_Å": 4.43, "neighbours": 2, "spins": "opposed", "J_meV": -10.8}, {"pair": "Sc3–Sc3", "distance_Å": 4.43, "neighbours": 2, "spins": "parallel", "J_meV": 1.3}]}, "structure": {"cell": {"a": 4.429, "b": 13.783, "c": 4.422}, "sites": [["Sc", "2a", 0, 0, 0], ["Sc", "4i", 0, 0.3354, 0], ["Sc", "4j", 0, 0.1569, 0.5], ["Ga", "2c", 0.5, 0, 0.5]], "relaxed_in": "r²SCAN", "starting_structure": "a calculated one from the Alexandria database"}, "ground_state": {"method": "r²SCAN", "program": "dft", "energy_above_hull_meV_per_atom": 78, "magnetic_order": "antiferromagnetic", "kind_of_order_is_decided_in_this_method": null}, "notes_on_the_results": {"notes": ["In this calculation it is a metal.", "All of one atom's couplings add up to: Sc1 +27.3, Sc2 +36.5, Sc3 +98.2 meV. In such a sum each counts as positive where it favours this order. The model fades them out between 12 and 24 Å, and each sum is of the faded ones, though the chief couplings are given whole. Couplings that aren't listed change these sums markedly. Pairs that the crystal's symmetry relates have different couplings in this order, which no Heisenberg model on a rigid lattice would give. One cause may be that the order strains the cell, so that the pairs' lengths differ from those listed by up to 0.04 Å. The couplings are therefore averaged, and then add up to: Sc1 +30.3, Sc2 +25.3, Sc3 +88.5 meV. In the model, parallel spins lie 6.2 meV per spin above this order, with the structure held.", "Cooled in UppASD, the model ends in a spiral or canted state, 1.5 meV per spin below this order. That gain is 5.5% of the cooled state's energy. In that state the Sc1–Sc3 pairs at 3.09 Å that are opposed in this order have a mean cosine of +0.33, and the Sc2–Sc3 pairs at 3.13 Å that are opposed in this order have a mean cosine of +0.30. That is for the averaged couplings. With those that were calculated, a small turn lowers this order's energy.", "In a classical Monte Carlo (UppASD) the cooled state orders at 245 K, against 342 K in mean field. Since that state isn't the collinear order that was calculated, neither of its temperatures is given as a value. Couplings from small turns may not hold so far from the calculated order, so they suggest only that turning some spins would lower it. Moments this small change their size as they turn, which the model leaves out, so the temperatures may be wrong by a factor of two or more.", "The response is on a k-mesh of 400 points, with a smearing of 0.1 eV.", "A metal's distant couplings converge slowly. In our test on 142 metals of up to 16 atoms, by the force theorem, a k-mesh 1.5 times as fine, with the couplings faded out by 36 Å, changed the mean-field temperature by a median 1%. It changed those stiffnesses and magnon speeds that we would give as values by a median 3%, and one in ten by over 14%, and it reversed the order's stability against small turns in 9 of the metals.", "The remaining notes are on the crystal's structure and ground state.", "Whether the kind of order is decided isn't given, since it didn't pass our checks.", "DFT often gives a metal weak moments that the real one lacks, so this one's may not be real.", "In its magnetic order, a distortion shifts atoms by up to 0.03 Å, which is averaged out in the structure that is given."]}, "run_times": {"this_property": ["r²SCAN single point (12 atoms, 48 k-points, spin-polarised, light settings): 16 s on 4 vCPUs (AMD EPYC).", "r²SCAN single point with exchange couplings (12 atoms, 400 k-points, spin-polarised): 19 min on 60 vCPUs (Intel Xeon).", "UppASD, classical Heisenberg Monte Carlo temperature scan with the model's ground state (10 spins and 10,698 couplings per cell, supercells of some thousands of spins): 7.8 min on 4 vCPUs (AMD EPYC).", "Together these used 19 vCPU-hours."]}}